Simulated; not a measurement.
{"formula": "OsTe2", "space_group": "Pnnm", "property": "point defect", "of": {"defect": "As on Te's site"}, "method": {"name": "HSE06 supercell at one k-point, with the atoms held where r²SCAN left them after a search in PBEsol, and corrected for its size", "program": "VASP 6.6.1, with our DFT code for the band gap and the permittivities, and pydefect 0.10.1 for the correction"}, "notes": ["Charges from +1 to −1 were calculated, in a supercell of 48 atoms whose images lie 10.6 Å apart. There, at one mean-value k-point, away from Γ, VASP relaxed nine defect structures with PBEsol, and then, with r²SCAN, the best at each charge that the defect held. A relaxation stops, often at its first step in the second functional, once it is predicted to gain under 4 meV more in the first or 8 meV in the second, and that gain is counted. One that runs out of steps may have up to 50 meV left. The size correction (after Kumagai and Oba) uses a static permittivity of 18 to 27 by axis.", "This method has missed carriers that trap themselves on low-spin Co in its oxides, so it may miss one on Os here, and a level near a band edge may in truth be deeper.", "Only the nearest neighbours are listed, so longer bonds may be left out."], "caution": "Some of these results are doubtful; see the notes after them.", "structure": {"cell": {"a": 5.32, "b": 6.436, "c": 4.072}, "sites": [["Os", "2a", 0, 0, 0], ["Te", "4g", 0.2224, 0.367, 0]], "relaxed_in": "r²SCAN", "starting_structure": "a calculated one from the Materials Cloud three-dimensional crystals database, as copied in the data set Massive Atomic Diversity"}, "values": {"host_band_gap_eV": 1.12, "stable_charges": [1, -1], "further_charges_may_be_stable": true, "transition_levels": [{"charges": "+1/-1", "above_valence_band_eV": 0.11, "below_conduction_band_eV": 1.01}]}, "ground_state": {"method": "r²SCAN", "program": "our DFT code", "energy_above_hull_meV_per_atom": 0, "magnetic_order": "none"}, "notes_on_the_results": {"notes": ["VASP then ran HSE06 on three of the defect's structures and on the perfect cell, with the atoms held. Those are the states that were stable in r²SCAN or might become so, and the hybrid hasn't tested any other charge. The valence-band top is the perfect cell's highest level, moved by r²SCAN's step from its k-point to the true top, and the gap of 1.1 eV is HSE06's by our DFT code. These values leave out spin–orbit coupling, which narrows the ground state's gap by 0.03 eV.", "As the Fermi level rises through the gap, the defect's charge goes from +1 to −1. (+1/−1) lies 0.11 eV above the valence-band top and 1.01 eV below the conduction-band bottom. It takes more than one electron at once, but there the charge 0 lies 0.01 eV higher, so near that a negative U isn't shown.", "Counting from the valence-band top, the study from r²SCAN's energies, in the same gap, has (+1/0) at 0.23 eV; (0/−1) at 0.27 eV.", "At a charge of −1, it has 3 Os at 2.58 Å and 1 Te at 2.83 Å, where Te had 3 Os at 2.65 Å and 1 Te at 2.92 Å. At a charge of +1, it has 3 Os at 2.46 to 2.54 Å and 1 Te at 2.79 Å, where Te had 3 Os at 2.65 Å and 1 Te at 2.92 Å.", "The level (+1/−1) lies so near the valence-band top that the charge +1 may not be stable.", "The remaining notes are on the crystal's structure and ground state.", "Without spin–orbit coupling, a narrow gap in r²SCAN of a compound of Sb, Te, Hg or Tl can be too wide as well as too narrow."], "on_the_method": {"known_error": "Only two deep acceptors' levels were checked, which were 0.06 and 0.13 eV deeper than measured."}}, "run_times": {"this_property": ["Our DFT code, r²SCAN single point (6 atoms, 72 k-points): 5 s on 4 vCPUs (AMD EPYC).", "Our DFT code, HSE06 single point with band energies (6 atoms, 128 k-points, bands at 6 k-points): 76 s on 16 vCPUs (Intel Xeon).", "Our DFT code, HSE06 single point (6 atoms, 128 k-points): 75 s on 16 vCPUs (Intel Xeon).", "Our DFT code, r²SCAN single point with band energies (6 atoms, 180 k-points, bands at 4 k-points): 7 s on 4 vCPUs (AMD EPYC).", "Our DFT code, r²SCAN DFPT Γ-point phonons, permittivity and Born charges with their ground state (6 atoms, 160 k-points, further k-points of its own for the field's response): 35 s on 16 vCPUs (AMD EPYC).", "pydefect, finite-size charge corrections, 10 runs: 2 to 3 s each on 4 vCPUs, summing to 28 s.", "Its runs, timed or not, include those on the perfect crystal, and the semilocal search for the defect's structures."]}}